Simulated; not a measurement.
{"formula": "K3SmAs2S8", "space_group": "C2/c", "property": "an insulator's quasiparticle gap, as photoemission measures it", "method": {"name": "G₀W₀, starting from the crystal as relaxed in r²SCAN+rVV10", "program": "dft", "settings": {"start": "HSE06"}, "as_run": ["G₀W₀ from HSE06, by the DFT code, on the structure that r²SCAN+rVV10 relaxed in the DFT code, with the screening's full dependence on frequency and without spin–orbit coupling or phonons."], "by_quantity": ["band gap, least direct gap: G₀W₀ from HSE06"], "in_general": "One step of many-body perturbation theory corrects a starting functional's band edges for screened exchange and correlation. Excitons, phonons and spin–orbit coupling, which usually lower absorption edges, are left out. Started from r²SCAN it averaged 0.1 eV above 24 simple solids' measured gaps, and started from HSE06 0.3, scattering by 0.2. From r²SCAN, shallow filled d levels left gaps too narrow, by 1.4 eV in CuCl and 0.5 in ZnO, probably partly because our basis is incomplete. The DFT code calculates the quasiparticle levels. Our own scripts extrapolate them in plane waves and k-points, interpolate the corrections onto the crystal's denser bands, and for heavy atoms may estimate spin–orbit coupling from its effect in r²SCAN.", "caveats": ["Our PAW files hold the 4f electrons of Sm in the core, as those of a trivalent ion, so its 4f moments and levels are left out unless a method treats that shell by name."]}, "notes": ["G₀W₀ from HSE06, by the DFT code, on the structure that r²SCAN+rVV10 relaxed in the DFT code, with the screening's full dependence on frequency and without spin–orbit coupling or phonons.", "The 4f electrons of Sm are held in the core, so this is the gap between the other bands, and any 4f level inside it is missed. There is no harder PAW file with that core, so every run has the usual one for Sm."], "structure": {"cell": {"a": 10.365, "b": 18.595, "c": 8.753, "beta": 116.46}, "sites": [["K", "4a", 0, 0, 0], ["K", "4e", 0, 0.2362, 0.25], ["K", "4e", 0, 0.4957, 0.25], ["Sm", "4e", 0, 0.7435, 0.25], ["As", "8f", 0.219, 0.3785, 0.1047], ["S", "8f", 0.0118, 0.3576, 0.5161], ["S", "8f", 0.1833, 0.1755, 0.6488], ["S", "8f", 0.2005, 0.1714, 0.0618], ["S", "8f", 0.2456, 0.0085, 0.872]], "relaxed_in": "r²SCAN+rVV10", "starting_structure": "a measured one from the Crystallography Open Database"}, "values": {"band_gap_by_G₀W₀_from_HSE06_in_eV": 3.82, "least_direct_gap_by_G₀W₀_from_HSE06_in_eV": 3.98, "excess_of_the_least_direct_gap_over_the_band_gap_by_G₀W₀_from_HSE06_in_eV": 0.15}, "notes_on_the_results": {"notes": ["Band gap by G₀W₀: 3.82 eV, indirect, from the zone-boundary point k = (0, 1, 0) to Γ. The least direct gap is 3.98 eV, at the zone-boundary point k = (0, 1, 0). Here k is in the reciprocal axes of the conventional cell.", "In HSE06, G₀W₀'s two edge states lie 2.76 eV apart. With bare exact exchange in place of HSE06's exchange and correlation they would lie 9.0 eV apart, so screening takes back 5.1 eV. The quasiparticles' weights Z are 0.79 at the top and 0.82 at the bottom.", "Convergence: 8 k-points, with the screening and the empty bands cut off at 100 eV, give an unconverged 3.80 eV. Extrapolating the mesh, from 4 and 8 points, changes that by 0.00 eV. Extrapolating the basis, by runs with harder PAW files and cutoffs of up to 260 eV on a coarser mesh, from r²SCAN, and by a remainder that is fitted to higher cutoffs in small cells, changes it by +0.02 eV. The numerical error is about ±0.05 eV, mostly from the basis."], "on_the_method": {"caveats": ["The numerical error is about ±0.05 eV, mostly from the basis."], "uncertainty_of_the_calculation": {"band gap": "0.05 eV"}}}, "run_times": {"this_calculation": ["G₀W₀@HSE06 quasiparticle energies with their ground state (28 atoms, 4 k-points, 1,831 bands, 100 eV screening cutoff): 72 s on 16 vCPUs (AMD EPYC).", "G₀W₀@HSE06 quasiparticle energies with their ground state (28 atoms, 2×2×2 k-mesh, 1,831 bands, 100 eV screening cutoff): 2.3 min on 60 vCPUs (AMD EPYC).", "G₀W₀@r²SCAN quasiparticle energies with their ground state, 2 runs (28 atoms, 1 k-point): 78 s (1,831 bands, 100 eV screening cutoff) and 2.1 min (1,961 bands, 105 eV screening cutoff) on 4 vCPUs (AMD EPYC).", "G₀W₀@r²SCAN quasiparticle energies with their ground state (28 atoms, 1 k-point, 3,750 bands, 165 eV screening cutoff): 62 s on 16 vCPUs (Intel Xeon).", "G₀W₀@r²SCAN quasiparticle energies with their ground state (28 atoms, 1 k-point, 7,305 bands, 260 eV screening cutoff): 1.9 min on 60 vCPUs (AMD EPYC).", "r²SCAN+rVV10 single point with band energies (28 atoms, 16 k-points, bands at 1 k-point): 6 s on 16 vCPUs (AMD EPYC).", "Together these used 5.0 vCPU-hours."]}}